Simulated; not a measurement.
{"formula": "AlSb", "space_group": "F-43m", "property": "surface energy and band edges", "of": {"face": "(1 1 1)", "terminations": ["half a plane of Al, with Sb at 2.67 Å beneath it as cut", "half a plane of Al, with Sb at 0.89 Å beneath it as cut"]}, "method": {"name": "r²SCAN+rVV10 on a slab", "program": "dft"}, "notes": ["The cut leaves half of one plane on each side, and a face that ends in a whole plane can have very different values. The measurements needn't be of this ending.", "The cut breaks 12.2 Al–Sb (2.67 Å) bonds per nm², for the two new faces together.", "The slab's two sides differ, so its energy and stress are their means, and any pair of numbers is in the order of the terminations.", "The slab is bare and stoichiometric. A learned potential (PET-OMat) chose its cut.", "The values leave out spin–orbit coupling.", "The remaining notes are on the crystal's structure and ground state.", "The gap in r²SCAN+rVV10 is typically 20 to 30% too narrow, by our tests.", "With spin–orbit coupling a gap in r²SCAN+rVV10 is usually too narrow, so it needn't be nearer the real one than the gap without."], "caution": "Some of these results are doubtful; see the notes after them.", "structure": {"cell": {"a": 6.159}, "sites": [["Al", "4a", 0, 0, 0], ["Sb", "4c", 0.25, 0.25, 0.25]], "relaxed_in": "r²SCAN+rVV10", "starting_structure": "a measured one from the Crystallography Open Database", "slab": {"atoms": 24, "thickness_A": 21.3, "surface_cell": {"a": 4.35, "b": 7.54, "gamma": 90.0}}}, "values": {"mean_surface_energy_J_per_m2": null, "ionisation_energy_eV": null, "electron_affinity_eV": null}, "measured": ["The measured ionisation energy is 5.22 eV, on the (110) face, from the photoelectric threshold, on a cleaved single crystal (Fischer, Physical Review, 1965).", "The measured electron affinity is 3.6 eV, on the (110) face, from photoelectric threshold and band gap, on a cleaved single crystal (Fischer, Physical Review, 1965).", "A measured value depends on the face, and on how clean and flat the surface was."], "ground_state": {"method": "r²SCAN+rVV10", "program": "dft", "energy_above_hull_meV_per_atom": 0, "magnetic_order": "none"}, "notes_on_the_results": {"notes": ["As cut, the slab has an electric field inside, from a polar cut or from charge that passes between its sides, and it wasn't relaxed. Another termination of this face needn't have one. Such a field tilts a slab's levels, and makes its energy depend on its thickness. So its figures are unreliable, and none is given as a value."], "on_the_method": {"known_error": "None applies, since it gives no value."}}, "run_times": {"this_property": ["The learned potential PET-OMat, first guess at the structure, which DFT may not use (2 atoms): 10 s on 4 vCPUs (AMD EPYC).", "The learned potential PET-OMat, screening and relaxations of candidate slabs, 4 runs (at most 128 atoms): from 21 s (1 face) to 61 s (7 faces) on 16 vCPUs (AMD EPYC), summing to 2.5 min.", "r²SCAN+rVV10 relaxation in a fixed cell, 4 runs (cell with vacuum): from 28 s (14 atoms, 12 k-points, 3 steps) to 1.9 min (20 atoms, 9 k-points, 6 steps) on 16 vCPUs, summing to 5.8 min.", "r²SCAN+rVV10 single point, 12 runs: from 4 s (2 atoms, 175 k-points) to 87 s (4 atoms, 1,976 k-points) on 4 vCPUs, summing to 5.7 min.", "r²SCAN+rVV10 single point, 12 runs: from 17 s (2 atoms, 3,588 k-points) to 11 min (60 atoms, 42 k-points, cell with vacuum) on 16 vCPUs, summing to 29 min.", "r²SCAN+rVV10 single point with band energies, 2 runs (cell with vacuum): 74 s (20 atoms, 35 k-points, bands at 26 k-points) and 2.1 min (28 atoms, 25 k-points, bands at 16 k-points) on 16 vCPUs (Intel Xeon).", "r²SCAN+rVV10 single point with band energies, 2 runs (2 atoms, bands at 1 k-point): 3 s (6×6×6 k-mesh) and 3 s (5×5×5 k-mesh) on 4 vCPUs (Intel Xeon).", "HSE06 single point with band energies (2 atoms, 6×6×6 k-mesh, bands at 3 k-points): 43 s on 16 vCPUs (Intel Xeon).", "HSE06 single point, 2 runs (cell with vacuum): 79 s (14 atoms, 12 k-points) and 3.3 min (20 atoms, 9 k-points) on 16 vCPUs.", "Together these used 13 vCPU-hours.", "These runs were for 6 cuts of its faces together."]}}